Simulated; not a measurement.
{"formula": "CoBr2", "space_group": "P-3m1", "property": "effective masses", "method": {"name": "r²SCAN+U+rVV10 without spin–orbit coupling or phonons, as the bare bands' conductivity masses, averaged over each edge's carriers at 300 K", "program": "Our DFT code and BoltzTraP2 26.3.1"}, "notes": ["A carrier's mass is the harmonic mean over directions.", "The distance to the next band is the least at one k-point, among the states within 0.1 eV of the edge.", "Spin–orbit coupling splits a degenerate valence top, and can make the holes' density-of-states mass lighter.", "The moments are held in their order, which a real crystal may have lost at 300 K. Another order, even of nearly the same energy, can halve or double a heavy mass.", "Values are capped at 50 mₑ. A heavier mass is only rough, and the interpolation's noise can make it far too light.", "These masses can depend strongly on the U, and with the same U two codes differed by a quarter in one of our tests. Real carriers in such a crystal may hop as small polarons, which are left out.", "The remaining notes are on the crystal's structure and ground state.", "In our tests on five chlorides and bromides, the gap in r²SCAN with a U was up to 1.5 eV too narrow.", "r²SCAN+U+rVV10 can choose the wrong magnetic order, or give one to a crystal that really has none."], "caution": "Some of these results are doubtful; see the notes after them.", "structure": {"cell": {"a": 3.745, "c": 6.101}, "sites": [["Co", "1a", 0, 0, 0], ["Br", "2d", "1/3", "2/3", 0.2356]], "relaxed_in": "r²SCAN+U+rVV10 (U = 2.3 eV on Co)", "starting_structure": "a calculated one from the Materials Project"}, "values": {"electron_mass_mₑ": 13, "electron_masses_by_direction_mₑ": {"in the ab plane": 8.8, "along c": "over 50"}, "electron_density_of_states_mass_mₑ": 18, "effective_density_of_conduction_states_at_300_K_per_cm3": 2e+21, "distance_to_the_next_conduction_band_of_its_spin_eV": 0.4, "hole_mass_mₑ": 2.5, "hole_masses_by_direction_mₑ": {"in the ab plane": 1.7, "along c": "over 50"}, "hole_density_of_states_mass_mₑ": 6.6, "effective_density_of_valence_states_at_300_K_per_cm3": 4.2e+20, "distance_to_the_next_valence_band_of_its_spin_eV": 0.0}, "ground_state": {"method": "r²SCAN+U+rVV10", "program": "our DFT code", "energy_above_hull_meV_per_atom": 0, "magnetic_order": "antiferromagnetic"}, "repeats": [{"of": "a calculation of effective masses", "report": ["Carrier masses, on the structure that our DFT code relaxed, by BoltzTraP2 on VASP's bands in r²SCAN+U+rVV10 without spin–orbit coupling, whose gap is 2.72 eV. They are averaged over the carriers in all of a band edge's valleys at 300 K, with one relaxation time.", "Electrons: 6.09 mₑ in the ab plane and 2000 along c, with a harmonic mean of 9.11. Their density-of-states mass, with all bands and valleys, is 11.6 mₑ. At the edge's own wavevector, the next band of its spin lies 1.06 eV higher. Among the states within 0.1 eV of the edge, that vertical distance falls to about 0.55 eV.", "Holes: 1.67 mₑ in the ab plane and 170 along c, with a harmonic mean of 2.49. Their density-of-states mass, with all bands and valleys, is 6.79 mₑ. Two bands of one spin meet at the edge.", "A mass over 50 mₑ is only rough, and the interpolation's noise can make it far too light.", "The magnetic cell is twice as large as the crystal's primitive cell. That folds the bands, so the next band can be the same one, brought from another wavevector.", "Each run chooses its own uniform k-mesh, which here has 450 points, so part of any difference from another run may be the mesh's.", "These masses can depend strongly on the U, and with the same U two codes differed by a quarter in one of our tests. Real carriers in such a crystal may hop as small polarons, which are left out.", "VASP can't search for the lowest filling of the d orbitals, so it was started from the one that our DFT code found, and kept that."], "run_times": {"this_calculation": ["Our DFT code, r²SCAN+U+rVV10 single point, 4 runs (6 atoms, spin-polarised): from 6 s (50 k-points, light settings) to 10 s (300 k-points) on 4 vCPUs (AMD EPYC), summing to 32 s.", "Our DFT code, r²SCAN+U+rVV10 search for the lowest filling of the orbitals, 2 runs (6 atoms, 36 k-points, spin-polarised, light settings): 7 to 20 s each on 4 vCPUs (AMD EPYC).", "BoltzTraP2, band interpolation and Boltzmann transport (6 atoms, 8 bands, 513 irreducible k-points): 8 s on 4 vCPUs (AMD EPYC)."]}}], "notes_on_the_results": {"notes": ["Electrons: 8.75 mₑ in the ab plane and 3800 along c, with a harmonic mean of 13.1. Their density-of-states mass, with all bands and valleys, is 18.4 mₑ. At the edge's own wavevector, the next band of its spin lies 0.64 eV higher. Among the states within 0.1 eV of the edge, that vertical distance falls to about 0.40 eV.", "Holes: 1.68 mₑ in the ab plane and 200 along c, with a harmonic mean of 2.51. Their density-of-states mass, with all bands and valleys, is 6.57 mₑ. Two bands of one spin meet at the edge.", "The magnetic cell is twice as large as the crystal's primitive cell. That folds the bands, so the next band can be the same one, brought from another wavevector."], "on_the_method": {"known_error": "We have no test on magnets or on bands as narrow as its electrons', whose masses depend strongly on the functional and the U, and whose real carriers often hop as small polarons."}}, "run_times": {"this_property": ["Our DFT code, r²SCAN+U+rVV10 single point with band energies, 5 runs (6 atoms, 300 k-points, spin-polarised): from 7 s (bands at 54 k-points) to 18 s (bands at 320 k-points) on 16 vCPUs (AMD EPYC), summing to 55 s.", "BoltzTraP2, band interpolation and Boltzmann transport (6 atoms, 10 bands, 476 irreducible k-points): 11 s on 4 vCPUs (AMD EPYC).", "Together these used 15 vCPU-minutes."]}}